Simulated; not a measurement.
{"formula": "CaEu3N2H2", "space_group": "Cm", "property": "band gap", "method": {"name": "HSE06, without phonons or spin–orbit coupling", "program": "our DFT code", "known_error": "In our tests on three rock-salt chalcogenides of divalent europium, HSE06's gap was 1 to 1.5 eV narrower than the measured one, and we have no test on its other compounds."}, "notes": ["The least direct gap is taken within one spin.", "With divalent europium this gap depends on the code: VASP's is usually about 0.3 eV narrower than our DFT code's.", "HSE06's band edges were sought on its k-mesh, at points where the ground state's bands lie at or near their edges, and where its own levels pointed to a narrower gap. So a place that symmetry doesn't fix is usually taken from those bands, and is only rough.", "HSE06 with spin–orbit coupling isn't set up here for magnets.", "Coordinates of k are in the reciprocal axes of the conventional cell.", "The remaining notes are on the crystal's structure and ground state.", "r²SCAN can make the volume of a compound of divalent Eu 5% too small.", "r²SCAN can choose the wrong magnetic order in a metal."], "caution": "The crystal's structure or ground state is in some doubt; see the notes after the results.", "values": {"band_gap_eV": 0.76, "gap_type": "indirect", "valence_top_at": "near k = (1, 0.15, −0.49)", "conduction_bottom_at": "zone-boundary point k = (0.5, 0.5, −0.5)", "least_direct_gap_eV": 0.97, "least_direct_gap_at": "zone-boundary point k = (0.5, 0.5, −0.5)", "band_gap_with_spin_orbit_eV": null}, "structure": {"cell": {"a": 12.235, "b": 3.604, "c": 6.258, "beta": 99.93}, "sites": [["Ca", "2a", 0, 0, 0], ["Eu", "2a", 0.2207, 0, 0.7414], ["Eu", "2a", 0.4927, 0, 0.4991], ["Eu", "2a", 0.7205, 0, 0.2408], ["N", "2a", 0.1061, 0, 0.3698], ["N", "2a", 0.6089, 0, 0.8697], ["H", "2a", 0.3654, 0, 0.1102], ["H", "2a", 0.8631, 0, 0.6398]], "relaxed_in": "r²SCAN", "starting_structure": "a calculated one, made by putting other elements into a structure from the Materials Project or the Crystallography Open Database and relaxing it with the learned potential PET-OMat"}, "ground_state": {"method": "r²SCAN", "program": "our DFT code", "energy_above_hull_meV_per_atom": 11, "band_gap_eV": 0.0, "magnetic_order": "ferromagnetic"}, "notes_on_the_results": {"notes": ["Both edges belong to the majority spin.", "The structure was relaxed as a metal's, since r²SCAN leaves it no gap.", "The remaining notes are on the crystal's structure and ground state.", "r²SCAN puts europium's filled 4f states too high, which often closes a gap, and then makes its magnetic order unreliable. In that functional the crystal's electrons nearly fill whole bands, so the real one may well be a semiconductor."]}, "run_times": {"this_property": ["Our DFT code, HSE06 single point with band energies, 3 runs (8 atoms, 135 k-points, spin-polarised): from 68 s to 2.0 min (both of those: bands at 9 k-points) on 16 vCPUs (Intel Xeon), summing to 4.6 min.", "Our DFT code, PBEsol+U single point, 2 runs (8 atoms, 16 k-points, spin-polarised): 8 to 9 s each on 4 vCPUs (Intel Xeon).", "Our DFT code, PBEsol+U search for the lowest filling of the orbitals (8 atoms, 16 k-points, spin-polarised, light settings): 38 s on 4 vCPUs (Intel Xeon).", "Together these used 77 vCPU-minutes."]}}